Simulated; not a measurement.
{"formula": "SnO2", "space_group": "P4_2/mnm", "property": "phonon spectrum", "method": {"name": "harmonic phonons by finite displacements in r²SCAN", "program": "The DFT code for the forces and phonopy 4.13 for the interpolation, with our own scripts for the force constants and sums", "known_error": "In our tests of r²SCAN on insulators without moments, the highest optical frequency at Γ, without any longitudinal shift, was typically 1.3% from the measured one (91 crystals) and the entropy at 298 K 1.2% (62), with nine in ten within about 6 and 4%, but one soft polar mode was 30% too low."}, "notes": ["The force constants are from frozen waves at 7 distinct wavevectors, on a superlattice that is at least 11 Å across.", "The LO–TO splitting is from Born charges and ε∞ found by perturbation theory with r²SCAN.", "The sums over the modes are given whether or not the crystal survives to each temperature, and leave out anharmonicity and thermal expansion.", "An instability between the calculated wavevectors could be missed, as could a weak one to a uniform strain.", "The Debye temperature is that of a Debye spectrum with the same mean frequency, and can lie far from the usual one, which rests on the sound waves.", "The dispersion's lines are in the reciprocal axes of the conventional cell, and run from Γ up to the wave that doubles the primitive cell. A point with * is interpolated, which is least sure for the lowest branches, and can make a real mode imaginary. At ζ = 0 the longitudinal modes have their shift for that direction.", "The values leave out spin–orbit coupling.", "The remaining notes are on the crystal's structure and ground state.", "The gap of an oxide of Zn, Cd, In or tetravalent Sn in r²SCAN is often half the real one."], "values": {"has_imaginary_modes": false, "highest_frequency_cm-1": 764, "optical_frequencies_at_gamma_cm-1": [119, 151, 241, 241, 284, 284, 372, 460, 466, 466, 563, 598, 598, 625, 764], "frequencies_at_zone_boundary_cm-1": {"M": [83, 83, 121, 121, 226, 226, 252, 252, 365, 365, 470, 470, 515, 515, 602, 602, 749, 749], "A": [105, 105, 204, 204, 241, 241, 264, 264, 308, 308, 520, 520, 566, 566, 571, 571, 720, 720], "X": [113, 113, 158, 158, 193, 193, 243, 243, 355, 355, 452, 452, 528, 528, 600, 600, 760, 760], "R": [127, 127, 162, 162, 253, 253, 264, 264, 328, 328, 489, 489, 555, 555, 641, 641, 706, 706], "Z": [136, 136, 188, 188, 267, 267, 277, 277, 298, 298, 553, 553, 572, 572, 605, 605, 701, 701]}, "dispersion_cm-1": {"(ζ, 0, 0)": {"ζ = 0": [0, 0, 0, 119, 151, 241, 270, 284, 353, 372, 460, 466, 466, 563, 598, 625, 743, 764], "ζ = 1/8*": [32, 47, 54, 128, 149, 241, 266, 279, 353, 371, 452, 465, 478, 560, 598, 621, 746, 763], "ζ = 1/4*": [62, 92, 105, 143, 148, 238, 257, 264, 352, 367, 448, 462, 495, 553, 597, 613, 752, 763], "ζ = 3/8*": [90, 131, 131, 152, 165, 224, 246, 249, 352, 361, 448, 458, 512, 542, 598, 605, 757, 762], "ζ = 1/2": [113, 113, 158, 158, 193, 193, 243, 243, 355, 355, 452, 452, 528, 528, 600, 600, 760, 760]}, "(ζ, ζ, 0)": {"ζ = 0": [0, 0, 0, 119, 151, 241, 270, 284, 353, 372, 460, 466, 466, 563, 598, 625, 743, 764], "ζ = 1/8*": [28, 44, 95, 137, 147, 243, 252, 282, 352, 370, 449, 467, 482, 558, 599, 618, 745, 764], "ζ = 1/4*": [55, 83, 137, 172, 173, 201, 247, 274, 354, 366, 449, 469, 500, 544, 602, 607, 747, 762], "ζ = 3/8*": [75, 111, 126, 129, 208, 216, 250, 262, 360, 365, 461, 470, 511, 526, 602, 602, 748, 754], "ζ = 1/2": [83, 83, 121, 121, 226, 226, 252, 252, 365, 365, 470, 470, 515, 515, 602, 602, 749, 749]}, "(0, 0, ζ)": {"ζ = 0": [0, 0, 0, 119, 151, 241, 241, 284, 284, 372, 466, 466, 563, 598, 598, 625, 682, 764], "ζ = 1/8*": [49, 49, 104, 136, 182, 237, 237, 278, 278, 367, 482, 482, 568, 594, 594, 624, 680, 760], "ζ = 1/4*": [91, 91, 177, 195, 223, 223, 242, 268, 268, 350, 515, 515, 580, 585, 585, 625, 676, 749], "ζ = 3/8*": [122, 122, 202, 202, 227, 264, 266, 266, 289, 319, 542, 542, 576, 576, 591, 619, 680, 728], "ζ = 1/2": [136, 136, 188, 188, 267, 267, 277, 277, 298, 298, 553, 553, 572, 572, 605, 605, 701, 701]}}, "density_of_states": {"bin_width_cm-1": 40, "percent_of_modes": [0, 1, 5, 8, 9, 6, 14, 6, 4, 1, 0, 3, 9, 9, 4, 7, 2, 4, 7, 1]}, "mean_frequency_cm-1": 385, "mean_frequency_by_element_cm-1": {"Sn": 214, "O": 471}, "debye_temperature_of_the_mean_frequency_K": 739, "widest_gap_cm-1": 75, "branch_groups": [{"branches": 10, "range_cm-1": [0, 372], "kinetic_energy_percent": {"Sn": 57, "O": 43}}, {"branches": 8, "range_cm-1": [447, 764], "kinetic_energy_percent": {"O": 96}}], "zero_point_energy_meV_per_atom": 71.6, "vibrational_free_energy_meV_per_atom": {"50 K": 72, "100 K": 70, "200 K": 63, "298 K": 48, "600 K": -32, "1000 K": -192}, "vibrational_entropy_J_per_K_mol_atoms": {"50 K": 0.8, "100 K": 3.8, "200 K": 11.1, "298 K": 17.6, "600 K": 32.3, "1000 K": 44.3}, "isochoric_heat_capacity_J_per_K_mol_atoms": {"50 K": 2.1, "100 K": 7.0, "200 K": 14.2, "298 K": 18.4, "600 K": 22.9, "1000 K": 24.2}, "isochoric_specific_heat_at_298_K_J_per_g_K": 0.366, "mean_on_site_force_constant_N_per_m": {"Sn": 418, "O": 241}, "rms_displacement_along_one_axis_at_298_K_Å": {"Sn": 0.054, "O": 0.074}, "rms_displacement_along_one_axis_at_0_K_Å": {"Sn": 0.029, "O": 0.053}, "rms_displacement_by_axis_at_298_K_Å": {"Sn": {"c": 0.048, "perpendicular to c": 0.057}, "O": {"c": 0.062, "perpendicular to c": 0.079}}}, "measured": ["The measured highest zone-centre phonon that isn't an LO mode is 781 cm⁻¹ (quoted by Casali et al., Journal of Physics: Condensed Matter, 2013).", "A measured frequency includes anharmonicity, which a harmonic one leaves out, and a mode that the measurement doesn't see can lie higher.", "Measured: Debye temperature 570 K.", "Measured: Debye temperature 563 K (rutile).", "Measured: Debye temperature 555 K (single crystal, from elastic constants, from ultrasonic elastic constants).", "Measured: heat capacity 52.59 J/(mol K) (cassiterite, 298 K).", "Measured: heat capacity 52.59 J/(mol K), or 17.53 J/(K·mol of atoms) (298.15 K, evaluated compilation).", "Measured: heat capacity 52.6 J/(mol K) (tetragonal, 298 K).", "Measured: highest zone-centre phonon 779.5 cm⁻¹ (rutile, powder, 80 K, Raman spectroscopy).", "Measured: highest zone-centre phonon 776 cm⁻¹ (rutile, single crystal, B2g, Raman).", "Measured: standard entropy 49.04 J/(mol K) (cassiterite, 298 K).", "Measured: standard entropy 16.3 J/(K·mol of atoms) (298 K).", "Measured: standard entropy 49 J/(mol K), or 16.3 J/(K·mol of atoms) (298 K)."], "structure": {"cell": {"a": 4.76, "c": 3.201}, "sites": [["Sn", "2a", 0, 0, 0], ["O", "4f", 0.3059, 0.3059, 0]], "relaxed_in": "r²SCAN", "starting_structure": "a measured one from the Crystallography Open Database"}, "ground_state": {"method": "r²SCAN", "program": "dft", "energy_above_hull_meV_per_atom": 0, "magnetic_order": "none"}, "notes_on_the_results": {"notes": ["The optical frequencies at Γ are without the shift of the longitudinal modes, which takes none above the highest.", "The zone's boundary is listed only where a wave doubles the cell. The softest mode there has 90% of its kinetic energy on Sn, and moves the atoms mostly perpendicular to c. Sn moves furthest."]}, "run_times": {"this_property": ["r²SCAN single point, 5 runs (6 atoms, 432 k-points): 14 to 55 s each on 4 vCPUs (Intel Xeon), summing to 3.9 min.", "r²SCAN single point, 18 runs: from 8 s (12 atoms, 216 k-points) to 54 s (24 atoms, 108 k-points) on 16 vCPUs (Intel Xeon), summing to 5.3 min.", "r²SCAN DFPT permittivity and Born charges with their ground state (6 atoms, 192 k-points, 768-point k-mesh for the field's response in a reduced basis): 2.8 min on 4 vCPUs (Intel Xeon).", "phonopy, phonon spectrum and thermal properties from given force constants (6 atoms): 2 s on 4 vCPUs (AMD EPYC).", "phonopy, phonon density of states from given force constants (6 atoms): 2 s on 4 vCPUs (AMD EPYC).", "phonopy, phonon dispersion from given force constants (6 atoms): 1 s on 4 vCPUs (AMD EPYC).", "Together these used 1.9 vCPU-hours."]}}